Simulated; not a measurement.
{"formula": "ZnGeP2", "space_group": "I-42d", "property": "relaxed structure and ground state", "method": {"name": "r²SCAN", "program": "ABINIT 10.8.3", "in_general": "The crystal is relaxed with density functional theory in ABINIT, a plane-wave PAW code, using r²SCAN, a meta-GGA functional, with spin. DFT starts from a learned potential's guess (PET-MAD or PET-OMat) where that lies near the starting structure, and from the starting structure too where the guess goes far. A few collinear magnetic orders are tried wherever a moment survives, and the relaxation keeps the starting symmetry unless such an order lowers it. All this is at 0 K, for perfectly ordered crystals, without zero-point energy, spin–orbit coupling, a Hubbard U or long-range dispersion forces. ABINIT's PAW files are the JTH set, which was made with PBE."}, "values": {"volume_Å3_per_atom": 19.93, "density_g_per_cm3": 4.17, "formation_energy_eV_per_atom": -0.291, "band_gap_eV": 1.44, "least_direct_gap_eV": 1.64, "magnetic_order": "none"}, "structure": {"cell": {"a": 5.45, "c": 10.734}, "sites": [["Zn", "4a", 0, 0, 0], ["Ge", "4b", 0, 0, 0.5], ["P", "8d", 0.2539, 0.25, 0.125]], "relaxed_in": "r²SCAN", "starting_structure": "a measured one from the Crystallography Open Database", "before_relaxation": {"space_group": "I-42d", "cell": {"a": 5.46, "c": 10.76}, "sites": [["Zn", "4a", 0, 0, 0], ["Ge", "4b", 0, 0, 0.5], ["P", "8d", 0.264, 0.25, 0.125]]}}, "measured": ["Measured at an unlisted temperature: a = 5.460 Å and c = 10.760 Å (Pfister, Acta Crystallographica 11, 221, 1958; COD 2310649). The relaxed volume is 0.6% smaller. In the measured cell, the relaxed fractional coordinates put every atom within 0.06 Å of its measured place."], "notes_on_the_results": {"notes": ["Relaxed ZnGeP₂: space group I-42d, 8 atoms in the primitive cell, 19.93 Å³ per atom, 4.17 g/cm³", "Neighbours: Zn has 4 P at 2.36 Å [ZnP₄ tetrahedron]. Ge has 4 P at 2.34 Å [GeP₄ tetrahedron]. P has 2 Ge at 2.34 Å and 2 Zn at 2.36 Å. The shortest Zn–Zn distance is 3.82 Å, Zn–Ge 3.82 Å and Ge–Ge 3.82 Å.", "Formation energy: −0.291 eV per atom, from hcp Zn (space group P6_3/mmc), Ge (space group Fd-3m) and black P (space group Cmce; measured enthalpies start from red P or else from white P, which lies higher).", "Magnetism: no moments survive from a start with parallel spins.", "Band gap (r²SCAN): 1.44 eV, indirect, from Γ to a point near k = (0.14, 0, 1). The least direct gap is 1.64 eV, at Γ. Here k is in the reciprocal axes of the conventional cell."]}, "run_times": {"this_calculation": ["ABINIT, r²SCAN single point, 2 runs (8 atoms): 1.7 min (32 k-points, spin-polarised, light settings) and 2.4 min (147 k-points) on 16 vCPUs (AMD EPYC).", "The learned potential PET-OMat, finite-difference Hessian to precondition DFT's relaxation (8 atoms): 14 s on 4 vCPUs (AMD EPYC).", "ABINIT, r²SCAN relaxation (8 atoms, 32 k-points, 2 steps): 2.5 min on 16 vCPUs (AMD EPYC).", "ABINIT, r²SCAN single point with band energies (8 atoms, 75 k-points, bands at 87 k-points): 3.5 min on 16 vCPUs (AMD EPYC).", "Together these used 2.7 vCPU-hours."]}}